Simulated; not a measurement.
{"formula": "Cs4MnBr6", "space_group": "R-3c", "property": "relaxed structure and formation energy", "method": {"name": "r²SCAN+U+rVV10 (U = 1.7 eV on Mn)", "program": "dft", "known_error": "On oxides and halides with a U in our tests, it missed measured formation enthalpies by 0.03 eV per atom and volumes by 2% on average. Its competing phases and elements may have used any of our builds. Put on one zero, their energies agreed within 0.13 meV per atom in nine of ten, but about one magnetic run in fifty ended in another state."}, "notes": ["A learned potential took the relaxation's first steps, and DFT finished it. No distortion of lower symmetry was looked for, except any that an order of spins or orbitals brings, so the crystal may be unstable against one.", "The hull is built from a list of measured and predicted phases of these elements, in the same method. Most of those were relaxed by a learned potential and then loosely by DFT, which in a few left the potential's cell as it was.", "The energies of the metals with a U, and of O₂, F₂ and Cl₂, each have a shift that is fitted to measured formation enthalpies.", "A label such as Cs1 counts that element's sites, in the structure's order.", "The formation energy is relative to bcc Cs, Mn's fitted energy and solid Br₂.", "Our list of phases has no other structure of this formula, so none was compared.", "In our tests on five chlorides and bromides, the gap in r²SCAN with a U was up to 1.5 eV too narrow.", "r²SCAN+U+rVV10 can choose the wrong magnetic order, or give one to a crystal that really has none."], "caution": "Some of these results are doubtful; see the notes after them.", "values": {"formation_energy_eV_per_atom": -1.849, "energy_above_hull_meV_per_atom": 21, "band_gap_eV": 4.04, "gap_is_direct": false, "least_direct_gap_eV": 4.16, "density_g_per_cm3": 4.08, "volume_Å3_per_atom": 39.43, "magnetic_order": "antiferromagnetic", "kind_of_order_is_decided_in_this_method": false, "net_moment_μB_per_formula_unit": 0.0, "dimensions_of_bonding": 3, "is_polar": false, "nearest_neighbours_Å": {"Mn–Br": 2.75, "Cs–Br": 3.5}, "neighbours": {"Cs1": "6 Br at 3.50 Å", "Cs2": "8 Br at 3.60 to 3.76 Å", "Mn": "6 Br at 2.75 Å [MnBr₆ octahedron]", "Br": "1 Mn at 2.75 Å and 5 Cs at 3.50 to 3.76 Å"}, "lowest_mixture_of_other_formulas": [{"formula": "CsBr", "space_group": "Pm-3m", "share_of_atoms": 0.545, "formation_energy_eV_per_atom": -2.06, "structure_is_from": "the Materials Project"}, {"formula": "CsMnBr3", "space_group": "P6_3/mmc", "share_of_atoms": 0.455, "formation_energy_eV_per_atom": -1.643, "structure_is_from": "the Materials Project"}], "energy_above_that_mixture_meV_per_atom": 21}, "structure": {"cell": {"a": 13.271, "c": 17.061}, "sites": [["Cs", "6a", 0, 0, 0.25], ["Cs", "18e", 0.3659, 0, 0.25], ["Mn", "6b", 0, 0, 0], ["Br", "36f", 0.0213, 0.1789, 0.4073]], "relaxed_in": "r²SCAN+U+rVV10 (U = 1.7 eV on Mn)", "before_relaxation": {"source": "a guess, made by putting other elements into another crystal's structure, and relaxing or resizing it with learned potentials", "space_group": "R-3c", "cell": {"a": 13.565, "c": 17.111}, "sites": [["Cs", "6a", 0, 0, 0.25], ["Cs", "18e", 0.3649, 0, 0.25], ["Mn", "6b", 0, 0, 0], ["Br", "36f", 0.022, 0.1762, 0.4083]]}}, "notes_on_the_results": {"notes": ["The relaxed crystal is itself among the listed phases, one built by analogy with a form of K₄MnBr₆.", "The magnetic order is undecided, since the lowest states are too close to rank with confidence. The spins lie 8.2 Å or more apart and hardly couple, so they would be paramagnetic at all but the lowest temperatures.", "The gap depends on the order: in r²SCAN+U+rVV10 and on the same k-points, another state, with a net moment of 5.0 μB per formula unit, has a gap that is 0.17 eV narrower.", "Occupations of the d shells' natural orbitals, out of 1 for each spin, with U = 1.7 eV on Mn: Mn, majority 1.00 × 5 and minority 0.09 × 2, 0.02 × 3.", "The band gap is indirect, from the zone-boundary point k = (0, 0, 1.5) to Γ. The least direct gap lies at Γ. Here k is in the reciprocal axes of the conventional cell."]}, "run_times": {"relaxation_and_ground_state": ["The learned potential PET-OMat, first guess at the structure, which DFT may not use (22 atoms): 15 s on 4 vCPUs (AMD EPYC).", "r²SCAN+U+rVV10 single point, 4 runs (spin-polarised): from 11 s (44 atoms, 4 k-points, light settings) to 21 s (22 atoms, 3×3×3 k-mesh) on 16 vCPUs (Intel Xeon), summing to 58 s.", "r²SCAN+U+rVV10 single point, 2 runs (22 atoms, 2×2×2 k-mesh, spin-polarised, light settings): 29 s each on 4 vCPUs (Intel Xeon).", "r²SCAN+U+rVV10 relaxation, 3 runs (22 atoms, spin-polarised): from 27 s to 35 s (both of those: 54 k-points, 2 steps) on 16 vCPUs (Intel Xeon), summing to 97 s.", "r²SCAN+U+rVV10 single point with band energies, 3 runs (22 atoms, 54 k-points, spin-polarised): from 34 s (bands at 15 k-points) to 58 s (bands at 28 k-points) on 16 vCPUs (Intel Xeon), summing to 2.3 min.", "Together these used 83 vCPU-minutes."]}}